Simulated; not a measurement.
{"formula": "CuNiCrO4", "space_group": "Imma", "property": "electric field gradients and quadrupole couplings", "method": {"name": "r²SCAN+U (U = 3 eV on Cu, 2.4 eV on Ni and 1 eV on Cr)", "program": "our DFT code", "known_error": "In our tests on 74 crystals, none a known magnet or with a U, 83 quadrupole couplings lay typically 10% from the measured ones, but small ones can be far off, and in four salts with nearly degenerate d orbitals Fe's Mössbauer splittings were mostly 1.6 to 3 times too large."}, "notes": ["The gradients are for atoms at rest. Vzz is the tensor's principal value of largest size. A coupling is the size of eQVzz/h, for the isotope's tabulated quadrupole moment Q (Stone, IAEA, INDC(NDS)-0833, 2021). A site's number counts its element's sites in the structure's order.", "The gradient at Ni is less sure than the known error says. In our repeats of gradients over 0.3 × 10²¹ V/m² that passed our other checks, our DFT code's and VASP's sizes differed by over a quarter at 17 of 48 sites of Ni and 12 of 44 of Ir, against 4% of all others.", "The gradients are those of the magnetic state, whose order, uneven filling of the orbitals or slight distortion can give a site a gradient or an asymmetry that the structure's symmetry forbids. Where it makes a site's atoms differ, the largest is given. An NQR line leaves out the hyperfine field of that order, which would split it.", "The remaining notes are on the crystal's structure and ground state.", "r²SCAN+U can choose the wrong magnetic order, or give one to a crystal that really has none."], "caution": "Some of these results are doubtful; see the notes after them.", "structure": {"cell": {"a": 5.893, "b": 5.961, "c": 7.961}, "sites": [["Cu", "4e", 0, 0.25, 0.632], ["Ni", "4a", 0, 0, 0], ["Cr", "4c", 0.25, 0.25, 0.25], ["O", "8h", 0, 0.0339, 0.2574], ["O", "8i", 0.2187, 0.25, 0.0084]], "relaxed_in": "r²SCAN+U (U = 3 eV on Cu, 2.4 eV on Ni and 1 eV on Cr)", "starting_structure": "a calculated one from the Alexandria database"}, "values": {"sites": {"Cu": {"Vzz_1e21_V_per_m2": 14.0, "asymmetry": 0.92, "Vzz_axis": "along b", "isotope": "63Cu", "quadrupole_coupling_size_MHz": 74.2, "highest_NQR_line_MHz": 42.0}, "Ni": {"Vzz_1e21_V_per_m2": -1.92, "asymmetry": 0.03, "isotope": "61Ni", "quadrupole_coupling_size_MHz": 7.51, "highest_NQR_line_MHz": 3.76}, "Cr": {"Vzz_1e21_V_per_m2": -1.78, "asymmetry": 0.42, "isotope": "53Cr", "quadrupole_coupling_size_MHz": 6.45, "highest_NQR_line_MHz": 3.32}, "O1": {"Vzz_1e21_V_per_m2": 3.68, "asymmetry": 0.13, "isotope": "17O", "quadrupole_coupling_size_MHz": 2.28, "highest_NQR_line_MHz": 0.681}, "O2": {"Vzz_1e21_V_per_m2": -3.86, "asymmetry": 0.12, "isotope": "17O", "quadrupole_coupling_size_MHz": 2.39, "highest_NQR_line_MHz": 0.716}}}, "ground_state": {"method": "r²SCAN+U", "program": "our DFT code", "energy_above_hull_meV_per_atom": 46, "magnetic_order": "ferrimagnetic"}, "notes_on_the_results": {"notes": ["By Löwdin's projections, Cu's d orbitals hold 9.32 electrons, and dxy + dx²−y² − (dxz + dyz)/2 − dz² is +0.48, with z along the axis of Vzz. These counts move charge from anions to cations, so they compare only between sites with like neighbours, and to about 0.03 electron. A positive imbalance makes Vzz more positive, but uneven p orbitals, which aren't counted, often outweigh it.", "At Ni, Cr, O1 and O2, a coarser mesh of k-points may change the gradient by up to a quarter, or by 0.04 × 10²¹ V/m² where it is small.", "Where the asymmetry is near 1, Vzz's sign and axis say little.", "The remaining notes are on the crystal's structure and ground state.", "The electrons with a U may settle in several states, and this is the lowest that a search found in this cell.", "The crystal comes out as a metal with its U, which suits insulators: a U favours moments, and an order of charges or orbitals that would open a gap can be missed."]}, "run_times": {"this_property": ["Our DFT code, r²SCAN+U single point with electric field gradients, 2 runs (14 atoms, spin-polarised): 34 s (9×9×9 k-mesh) and 60 s (11×11×11 k-mesh) on 16 vCPUs (AMD EPYC).", "Our DFT code, r²SCAN+U single point (14 atoms, 9×9×9 k-mesh, spin-polarised): 42 s on 16 vCPUs (AMD EPYC).", "Together these used 36 vCPU-minutes."]}}